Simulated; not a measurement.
{"material": "amorphous Sc₀.₇Al₀.₃O₁.₅ on GaN", "family": "amorphous insulators on GaN and silicon carbide", "design": {"channel": "GaN", "host": "Sc", "guest": "Al", "share": 0.3, "nitrogen": 0}, "what": "one periodic stack of amorphous Sc₀.₇Al₀.₃O₁.₅ and GaN(0001), with two interfaces", "formula": "Al14Ga120Sc32H18N120O78", "method": "Quenched from the melt with the learned potential PET-MAD, and partly relaxed in r²SCAN with the channel's inner planes held. The barriers use this stack's line-up, HSE06 edges for the channel, and dielectric-dependent PBE0 edges for the vibrating glass. The channel is two mirrored halves, whose backs are capped with hydrogen and face each other across a gap.", "check_against_measurements": {"summary": "Barriers for holes were compared with 18 photoemission values from three groups, mostly of simple oxides on GaN. A change of insulator within one group's values was 0.63 eV off, against 1.03 eV for predicting no change, but among the metal oxides alone it was hardly better than predicting no change. Barriers for electrons failed the same check (1.6 eV off, no better than no change), and oxynitrides, the interface's own dipole and the other properties are unchecked.", "properties": {"barrier for holes": {"bar": "missed, with an error in a change of 0.63 eV, where 0.5 was allowed and predicting no change gives 1.03", "least_change_taken_as_resolved": "0.65 eV"}}, "failed": {"barrier for electrons": "an error in a change of 1.63 eV, against a bar of 0.50 and 1.60 for predicting no change"}}, "known_limit": "Against 12 measured cases on GaN and SiC, ten of this method's conduction edges were within about 0.8 eV, as often high as low. MgO's was about 3 eV too low, and that of an oxide of Al and Ti 1.5 eV too high. So a change in the barrier for electrons between insulators was no better than predicting none.", "caveats": ["By our own rule, a cell is partly crystallised if its cations' strongest Bragg peak is over half a perfect crystal's. Glassy ones have 0.15 to 0.4 of it, and some lie between.", "The hybrid's gaps of these glasses can miss those of real films by about 2 eV either way. Silica's is 9.9 eV against a measured 8.9 (Afanas'ev and Stesmans, 2000), and MgO's barriers on GaN are 2.3 eV for holes and 0.1 for electrons, against a measured 1.2 and 2.8 (Supardan and colleagues, 2019)."], "quench_ps": 13.8, "partly_crystallised": false, "strongest_bragg_peak_of_the_cations": 0.454, "barriers_ev": {"electrons": 1.374, "holes": 1.768}, "r2scan_gap_at_one_k_point_ev": 2.369, "largest_force_left_ev_angstrom": 0.075, "structure_from_learned_potential": {"lattice_angstrom": [[9.567, 5.524, 0.0], [-9.567, 5.524, 0.0], [0.0, 0.0, 45.796]], "sites_fractional": [["Ga", 0.0002, 0.5018, 0.6116], ["Ga", 0.17, 0.8369, 0.6133], ["Ga", 0.002, 0.0036, 0.6138], ["Ga", 0.1696, 0.3331, 0.6117], ["Ga", 0.3348, 0.6701, 0.6124], ["Ga", 0.3351, 0.1683, 0.6132], ["Ga", 0.5051, 0.5036, 0.6112], ["Ga", 0.6677, 0.8348, 0.6136], ["Ga", 0.5016, 0.0026, 0.6122], ["Ga", 0.6728, 0.337, 0.6133], ["Ga", 0.8361, 0.6657, 0.6128], ["Ga", 0.8324, 0.1661, 0.612], ["N", 0.168, 0.6687, 0.5986], ["N", 0.3357, 0.0025, 0.5985], ["N", 0.1688, 0.1675, 0.5984], ["N", 0.3344, 0.5021, 0.5986], ["N", 0.502, 0.8355, 0.599], ["N", 0.5035, 0.3342, 0.5995], ["N", 0.6716, 0.6718, 0.5984], ["N", 0.8339, 0.0003, 0.599], ["N", 0.6678, 0.1679, 0.5983], ["N", 0.8356, 0.501, 0.5975], ["N", 0.0022, 0.8365, 0.5999], ["N", 0.0016, 0.3333, 0.5991], ["Ga", 0.1669, 0.6672, 0.556], ["Ga", 0.3335, 0.0003, 0.5561], ["Ga", 0.1669, 0.1664, 0.556], ["Ga", 0.3334, 0.5004, 0.5559], ["Ga", 0.5006, 0.8337, 0.5561], ["Ga", 0.5005, 0.3329, 0.5563], ["Ga", 0.6679, 0.668, 0.556], ["Ga", 0.8334, 0.9997, 0.5563], ["Ga", 0.6667, 0.167, 0.5559], ["Ga", 0.8332, 0.5, 0.5556], ["Ga", 0.0003, 0.8339, 0.5567], ["Ga", 0.0002, 0.3334, 0.556], ["N", 0.0, 0.5, 0.542], ["N", 0.1667, 0.8333, 0.542], ["N", 0.0, 0.0, 0.542], ["N", 0.1667, 0.3333, 0.542], ["N", 0.3333, 0.6667, 0.542], ["N", 0.3333, 0.1667, 0.542], ["N", 0.5, 0.5, 0.542], ["N", 0.6667, 0.8333, 0.542], ["N", 0.5, 0.0, 0.542], ["N", 0.6667, 0.3333, 0.542], ["N", 0.8333, 0.6667, 0.542], ["N", 0.8333, 0.1667, 0.542], ["Ga", 0.0, 0.5, 0.4992], ["Ga", 0.1667, 0.8333, 0.4992], ["Ga", 0.0, 0.0, 0.4992], ["Ga", 0.1667, 0.3333, 0.4992], ["Ga", 0.3333, 0.6667, 0.4992], ["Ga", 0.3333, 0.1667, 0.4992], ["Ga", 0.5, 0.5, 0.4992], ["Ga", 0.6667, 0.8333, 0.4992], ["Ga", 0.5, 0.0, 0.4992], ["Ga", 0.6667, 0.3333, 0.4992], ["Ga", 0.8333, 0.6667, 0.4992], ["Ga", 0.8333, 0.1667, 0.4992], ["N", 0.1667, 0.6667, 0.4853], ["N", 0.3333, 1.0, 0.4853], ["N", 0.1667, 0.1667, 0.4853], ["N", 0.3333, 0.5, 0.4853], ["N", 0.5, 0.8333, 0.4853], ["N", 0.5, 0.3333, 0.4853], ["N", 0.6667, 0.6667, 0.4853], ["N", 0.8333, 1.0, 0.4853], ["N", 0.6667, 0.1667, 0.4853], ["N", 0.8333, 0.5, 0.4853], ["N", 0.0, 0.8333, 0.4853], ["N", 1.0, 0.3333, 0.4853], ["Ga", 0.1667, 0.6667, 0.4425], ["Ga", 0.3333, 1.0, 0.4425], ["Ga", 0.1667, 0.1667, 0.4425], ["Ga", 0.3333, 0.5, 0.4425], ["Ga", 0.5, 0.8333, 0.4425], ["Ga", 0.5, 0.3333, 0.4425], ["Ga", 0.6667, 0.6667, 0.4425], ["Ga", 0.8333, 1.0, 0.4425], ["Ga", 0.6667, 0.1667, 0.4425], ["Ga", 0.8333, 0.5, 0.4425], ["Ga", 0.0, 0.8333, 0.4425], ["Ga", 1.0, 0.3333, 0.4425], ["N", 0.0, 0.5, 0.4286], ["N", 0.1667, 0.8333, 0.4286], ["N", 0.0, 0.0, 0.4286], ["N", 0.1667, 0.3333, 0.4286], ["N", 0.3333, 0.6667, 0.4286], ["N", 0.3333, 0.1667, 0.4286], ["N", 0.5, 0.5, 0.4286], ["N", 0.6667, 0.8333, 0.4286], ["N", 0.5, 0.0, 0.4286], ["N", 0.6667, 0.3333, 0.4286], ["N", 0.8333, 0.6667, 0.4286], ["N", 0.8333, 0.1667, 0.4286], ["Ga", 0.0, 0.5, 0.3858], ["Ga", 0.1667, 0.8333, 0.3858], ["Ga", 0.0, 0.0, 0.3858], ["Ga", 0.1667, 0.3333, 0.3858], ["Ga", 0.3333, 0.6667, 0.3858], ["Ga", 0.3333, 0.1667, 0.3858], ["Ga", 0.5, 0.5, 0.3858], ["Ga", 0.6667, 0.8333, 0.3858], ["Ga", 0.5, 0.0, 0.3858], ["Ga", 0.6667, 0.3333, 0.3858], ["Ga", 0.8333, 0.6667, 0.3858], ["Ga", 0.8333, 0.1667, 0.3858], ["N", 0.1667, 0.6667, 0.3718], ["N", 0.3333, 1.0, 0.3718], ["N", 0.1667, 0.1667, 0.3718], ["N", 0.3333, 0.5, 0.3718], ["N", 0.5, 0.8333, 0.3718], ["N", 0.5, 0.3333, 0.3718], ["N", 0.6667, 0.6667, 0.3718], ["N", 0.8333, 1.0, 0.3718], ["N", 0.6667, 0.1667, 0.3718], ["N", 0.8333, 0.5, 0.3718], ["N", 0.0, 0.8333, 0.3718], ["N", 1.0, 0.3333, 0.3718], ["H", 0.3333, 1.0, 0.3496], ["H", 0.1667, 0.1667, 0.3496], ["H", 0.3333, 0.5, 0.3496], ["H", 0.5, 0.8333, 0.3496], ["H", 0.6667, 0.6667, 0.3496], ["H", 0.6667, 0.1667, 0.3496], ["H", 0.8333, 0.5, 0.3496], ["H", 0.0, 0.8333, 0.3496], ["H", 1.0, 0.3333, 0.3496], ["Ga", 0.0001, 0.5021, 0.9995], ["Ga", 0.1661, 0.833, 0.9986], ["Ga", 0.0021, 0.0024, 0.0003], ["Ga", 0.1695, 0.3356, 0.0008], ["Ga", 0.3372, 0.6692, 0.9989], ["Ga", 0.3334, 0.1677, 0.0014], ["Ga", 0.5055, 0.5042, 0.0006], ["Ga", 0.6675, 0.8341, 0.0009], ["Ga", 0.4985, 0.0, 0.0003], ["Ga", 0.6711, 0.3373, 0.9997], ["Ga", 0.8359, 0.6674, 0.999], ["Ga", 0.8354, 0.1694, 0.0002], ["N", 0.169, 0.6682, 0.0131], ["N", 0.3315, 0.9991, 0.0139], ["N", 0.1681, 0.1689, 0.0149], ["N", 0.337, 0.5026, 0.014], ["N", 0.5, 0.8347, 0.0144], ["N", 0.5025, 0.3349, 0.0139], ["N", 0.671, 0.6693, 0.0142], ["N", 0.835, 0.0021, 0.0139], ["N", 0.6676, 0.1681, 0.0137], ["N", 0.8354, 0.5012, 0.0145], ["N", 0.0007, 0.8346, 0.0137], ["N", 0.0016, 0.3358, 0.0138], ["Ga", 0.1673, 0.667, 0.056], ["Ga", 0.3328, 0.9993, 0.0565], ["Ga", 0.1668, 0.1669, 0.057], ["Ga", 0.3341, 0.5008, 0.0565], ["Ga", 0.4997, 0.8333, 0.0567], ["Ga", 0.5007, 0.3337, 0.0566], ["Ga", 0.6678, 0.667, 0.0566], ["Ga", 0.8338, 0.0004, 0.0566], ["Ga", 0.6669, 0.1671, 0.0564], ["Ga", 0.8337, 0.5002, 0.0566], ["Ga", 0.0001, 0.8332, 0.0562], ["Ga", 0.0001, 0.3339, 0.0565], ["N", 0.0, 0.5, 0.0707], ["N", 0.1667, 0.8333, 0.0707], ["N", 0.0, 0.0, 0.0707], ["N", 0.1667, 0.3333, 0.0707], ["N", 0.3333, 0.6667, 0.0707], ["N", 0.3333, 0.1667, 0.0707], ["N", 0.5, 0.5, 0.0707], ["N", 0.6667, 0.8333, 0.0707], ["N", 0.5, 0.0, 0.0707], ["N", 0.6667, 0.3333, 0.0707], ["N", 0.8333, 0.6667, 0.0707], ["N", 0.8333, 0.1667, 0.0707], ["Ga", 0.0, 0.5, 0.1134], ["Ga", 0.1667, 0.8333, 0.1134], ["Ga", 0.0, 0.0, 0.1134], ["Ga", 0.1667, 0.3333, 0.1134], ["Ga", 0.3333, 0.6667, 0.1134], ["Ga", 0.3333, 0.1667, 0.1134], ["Ga", 0.5, 0.5, 0.1134], ["Ga", 0.6667, 0.8333, 0.1134], ["Ga", 0.5, 0.0, 0.1134], ["Ga", 0.6667, 0.3333, 0.1134], ["Ga", 0.8333, 0.6667, 0.1134], ["Ga", 0.8333, 0.1667, 0.1134], ["N", 0.1667, 0.6667, 0.1274], ["N", 0.3333, 1.0, 0.1274], ["N", 0.1667, 0.1667, 0.1274], ["N", 0.3333, 0.5, 0.1274], ["N", 0.5, 0.8333, 0.1274], ["N", 0.5, 0.3333, 0.1274], ["N", 0.6667, 0.6667, 0.1274], ["N", 0.8333, 1.0, 0.1274], ["N", 0.6667, 0.1667, 0.1274], ["N", 0.8333, 0.5, 0.1274], ["N", 0.0, 0.8333, 0.1274], ["N", 1.0, 0.3333, 0.1274], ["Ga", 0.1667, 0.6667, 0.1701], ["Ga", 0.3333, 1.0, 0.1701], ["Ga", 0.1667, 0.1667, 0.1701], ["Ga", 0.3333, 0.5, 0.1701], ["Ga", 0.5, 0.8333, 0.1701], ["Ga", 0.5, 0.3333, 0.1701], ["Ga", 0.6667, 0.6667, 0.1701], ["Ga", 0.8333, 1.0, 0.1701], ["Ga", 0.6667, 0.1667, 0.1701], ["Ga", 0.8333, 0.5, 0.1701], ["Ga", 0.0, 0.8333, 0.1701], ["Ga", 1.0, 0.3333, 0.1701], ["N", 0.0, 0.5, 0.1841], ["N", 0.1667, 0.8333, 0.1841], ["N", 0.0, 0.0, 0.1841], ["N", 0.1667, 0.3333, 0.1841], ["N", 0.3333, 0.6667, 0.1841], ["N", 0.3333, 0.1667, 0.1841], ["N", 0.5, 0.5, 0.1841], ["N", 0.6667, 0.8333, 0.1841], ["N", 0.5, 0.0, 0.1841], ["N", 0.6667, 0.3333, 0.1841], ["N", 0.8333, 0.6667, 0.1841], ["N", 0.8333, 0.1667, 0.1841], ["Ga", 0.0, 0.5, 0.2268], ["Ga", 0.1667, 0.8333, 0.2268], ["Ga", 0.0, 0.0, 0.2268], ["Ga", 0.1667, 0.3333, 0.2268], ["Ga", 0.3333, 0.6667, 0.2268], ["Ga", 0.3333, 0.1667, 0.2268], ["Ga", 0.5, 0.5, 0.2268], ["Ga", 0.6667, 0.8333, 0.2268], ["Ga", 0.5, 0.0, 0.2268], ["Ga", 0.6667, 0.3333, 0.2268], ["Ga", 0.8333, 0.6667, 0.2268], ["Ga", 0.8333, 0.1667, 0.2268], ["N", 0.1667, 0.6667, 0.2408], ["N", 0.3333, 1.0, 0.2408], ["N", 0.1667, 0.1667, 0.2408], ["N", 0.3333, 0.5, 0.2408], ["N", 0.5, 0.8333, 0.2408], ["N", 0.5, 0.3333, 0.2408], ["N", 0.6667, 0.6667, 0.2408], ["N", 0.8333, 1.0, 0.2408], ["N", 0.6667, 0.1667, 0.2408], ["N", 0.8333, 0.5, 0.2408], ["N", 0.0, 0.8333, 0.2408], ["N", 1.0, 0.3333, 0.2408], ["H", 0.3333, 1.0, 0.2631], ["H", 0.1667, 0.1667, 0.2631], ["H", 0.3333, 0.5, 0.2631], ["H", 0.5, 0.8333, 0.2631], ["H", 0.6667, 0.6667, 0.2631], ["H", 0.6667, 0.1667, 0.2631], ["H", 0.8333, 0.5, 0.2631], ["H", 0.0, 0.8333, 0.2631], ["H", 1.0, 0.3333, 0.2631], ["O", 0.8249, 0.1656, 0.6534], ["Sc", 0.0067, 0.9423, 0.8442], ["O", 0.9137, 0.4871, 0.7683], ["Sc", 0.158, 0.672, 0.6778], ["O", 0.8433, 0.85, 0.8688], ["O", 0.3342, 0.0403, 0.9093], ["Sc", 0.0114, 0.1687, 0.7502], ["Sc", 0.8404, 0.3459, 0.9295], ["O", 0.5333, 0.1858, 0.6972], ["Sc", 0.0017, 0.3321, 0.6737], ["Sc", 0.0264, 0.7044, 0.7852], ["O", 0.6504, 0.8355, 0.9612], ["Al", 0.835, 0.8173, 0.9071], ["Al", 0.8367, 0.8297, 0.7789], ["O", 0.0006, 0.5074, 0.9588], ["O", 0.5263, 0.1663, 0.8508], ["O", 0.66, 0.9363, 0.8502], ["Al", 0.6857, 0.5138, 0.9349], ["Sc", 0.2239, 0.354, 0.8811], ["Sc", 0.3281, 0.3467, 0.8037], ["O", 0.1749, 0.0051, 0.7029], ["O", 0.6898, 0.8428, 0.7921], ["O", 0.6217, 0.3448, 0.7442], ["Al", 0.9921, 0.6696, 0.9352], ["O", 0.1016, 0.7705, 0.7466], ["Sc", 0.2182, 0.0422, 0.7951], ["O", 0.0168, 0.3396, 0.9147], ["O", 0.2106, 0.9957, 0.8413], ["O", 0.5085, 0.5242, 0.6507], ["Sc", 0.5159, 0.68, 0.9335], ["O", 0.9994, 0.5003, 0.6524], ["Sc", 0.3308, 0.4958, 0.7361], ["O", 0.9814, 0.8646, 0.8042], ["Al", 0.1293, 0.4916, 0.824], ["O", 0.3736, 0.3583, 0.7068], ["O", 0.8322, 0.8278, 0.6984], ["O", 0.1614, 0.4993, 0.699], ["O", 0.353, 0.6774, 0.7554], ["O", 0.9636, 0.335, 0.8135], ["O", 0.1944, 0.8403, 0.653], ["O", 0.1748, 0.3342, 0.6534], ["O", 0.4397, 0.4912, 0.7718], ["O", 0.3325, 0.1698, 0.9605], ["O", 0.6757, 0.3451, 0.959], ["O", 0.5199, 0.8528, 0.9117], ["Sc", 0.6468, 0.1566, 0.7322], ["Sc", 0.4521, 0.669, 0.7899], ["Al", 0.5655, 0.2076, 0.8134], ["O", 0.8054, 0.6548, 0.7722], ["Sc", 0.5864, 0.0469, 0.8744], ["O", 0.1743, 0.3394, 0.9603], ["Sc", 0.3524, 0.1484, 0.8691], ["O", 0.8464, 0.2246, 0.7556], ["Al", 0.7387, 0.4731, 0.7682], ["O", 0.8489, 0.343, 0.6997], ["O", 0.3209, 0.2997, 0.8513], ["O", 0.806, 0.1711, 0.8701], ["O", 0.7083, 0.3654, 0.8004], ["O", 0.3346, 0.4966, 0.9116], ["O", 0.5137, 0.0164, 0.6532], ["O", 0.3731, 0.888, 0.8699], ["Al", 0.8304, 0.4967, 0.6757], ["Sc", 0.0011, 0.8333, 0.7173], ["O", 0.9775, 0.107, 0.8486], ["O", 0.2428, 0.8797, 0.7903], ["Sc", 0.1561, 0.9952, 0.936], ["O", 0.1484, 0.8297, 0.9582], ["O", 0.1619, 0.1878, 0.7848], ["O", 0.1471, 0.6702, 0.915], ["O", 0.6677, 0.8397, 0.655], ["Al", 0.9496, 0.2537, 0.8482], ["O", 0.8198, 0.6312, 0.652], ["Sc", 0.9956, 0.4436, 0.732], ["O", 0.1293, 0.3798, 0.7491], ["Sc", 0.6619, 0.9992, 0.9393], ["O", 0.0016, 0.0327, 0.6537], ["O", 0.1822, 0.1917, 0.9093], ["O", 0.4916, 0.017, 0.7525], ["Sc", 0.5059, 0.1805, 0.937], ["O", 0.411, 0.2038, 0.801], ["O", 0.5194, 0.5115, 0.9598], ["Al", 0.8256, 0.297, 0.7893], ["O", 0.3392, 0.6749, 0.6536], ["O", 0.8339, 0.9896, 0.9109], ["O", 0.6684, 0.0343, 0.6984], ["O", 0.1036, 0.4075, 0.8583], ["O", 0.5179, 0.3528, 0.917], ["Sc", 0.3528, 0.3469, 0.9383], ["O", 0.3331, 0.8367, 0.7019], ["Sc", 0.5024, 0.8346, 0.6816], ["Sc", 0.3215, 0.8417, 0.7487], ["Sc", 0.1693, 0.5164, 0.9355], ["O", 0.6812, 0.6642, 0.9165], ["O", 0.8379, 0.6449, 0.9596], ["O", 0.3425, 0.66, 0.9585], ["Sc", 0.679, 0.6588, 0.6772], ["O", 0.6738, 0.1247, 0.805], ["O", 0.9792, 0.6291, 0.6994], ["O", 0.0059, 0.1711, 0.7035], ["Sc", 0.1704, 0.1603, 0.6794], ["O", 0.4853, 0.6556, 0.7007], ["O", 0.2917, 0.5136, 0.8138], ["O", 0.451, 0.8335, 0.8104], ["O", 0.9949, 0.8251, 0.915], ["O", 0.9409, 0.9506, 0.7517], ["O", 0.8381, 0.1716, 0.9589], ["Sc", 0.0049, 0.1736, 0.9358], ["O", 0.8379, 0.5148, 0.9161], ["O", 0.6818, 0.4951, 0.696], ["O", 0.7074, 0.333, 0.6527], ["O", 0.5008, 0.0112, 0.96], ["O", 0.1171, 0.6426, 0.8202], ["O", 0.6508, 0.1555, 0.9137], ["Al", 0.6677, 0.1692, 0.671], ["Sc", 0.3501, 0.5078, 0.6724], ["Sc", 0.8373, 0.9968, 0.6803], ["O", 0.3152, 0.1513, 0.6534], ["Al", 0.8163, 0.0036, 0.8711], ["O", 0.0227, 0.0283, 0.9603], ["Sc", 0.3288, 0.8437, 0.9132], ["Al", 0.6335, 0.9466, 0.8127], ["Sc", 0.3361, 0.0079, 0.6782], ["Sc", 0.2888, 0.8318, 0.8309], ["Al", 0.5365, 0.3457, 0.7102]]}, "structure_after_r2scan": {"lattice_angstrom": [[9.567, 5.524, 0.0], [-9.567, 5.524, 0.0], [0.0, 0.0, 45.796]], "sites_fractional": [["Ga", 0.9984, 0.4993, 0.6117], ["Ga", 0.1681, 0.8341, 0.6131], ["Ga", 0.9997, 0.0012, 0.6138], ["Ga", 0.1673, 0.3305, 0.6117], ["Ga", 0.3326, 0.6673, 0.6125], ["Ga", 0.3327, 0.1654, 0.6132], ["Ga", 0.5029, 0.5012, 0.6112], ["Ga", 0.6655, 0.8323, 0.6136], ["Ga", 0.4993, 0.0, 0.6121], ["Ga", 0.671, 0.3343, 0.6132], ["Ga", 0.8335, 0.663, 0.6127], ["Ga", 0.8302, 0.1634, 0.6121], ["N", 0.1662, 0.6661, 0.5986], ["N", 0.3338, 0.0003, 0.5985], ["N", 0.1669, 0.1653, 0.5985], ["N", 0.3325, 0.4997, 0.5986], ["N", 0.4999, 0.8329, 0.5991], ["N", 0.5017, 0.332, 0.5996], ["N", 0.6694, 0.6694, 0.5984], ["N", 0.8318, 0.998, 0.599], ["N", 0.6659, 0.1656, 0.5983], ["N", 0.8339, 0.4986, 0.5975], ["N", 0.0003, 0.834, 0.6], ["N", 0.9995, 0.331, 0.5991], ["Ga", 0.1667, 0.6669, 0.556], ["Ga", 0.3334, 0.0002, 0.5561], ["Ga", 0.1667, 0.1662, 0.556], ["Ga", 0.333, 0.5001, 0.5559], ["Ga", 0.5004, 0.8335, 0.5562], ["Ga", 0.5003, 0.3327, 0.5564], ["Ga", 0.6677, 0.6678, 0.5561], ["Ga", 0.8331, 0.9994, 0.5563], ["Ga", 0.6665, 0.1667, 0.5559], ["Ga", 0.8332, 0.4998, 0.5556], ["Ga", 0.0001, 0.8336, 0.5567], ["Ga", 0.9999, 0.333, 0.5561], ["N", 0.0, 0.5, 0.542], ["N", 0.1667, 0.8333, 0.542], ["N", 0.0, 0.0, 0.542], ["N", 0.1667, 0.3333, 0.542], ["N", 0.3333, 0.6667, 0.542], ["N", 0.3333, 0.1667, 0.542], ["N", 0.5, 0.5, 0.542], ["N", 0.6667, 0.8333, 0.542], ["N", 0.5, 0.0, 0.542], ["N", 0.6667, 0.3333, 0.542], ["N", 0.8333, 0.6667, 0.542], ["N", 0.8333, 0.1667, 0.542], ["Ga", 0.0, 0.5, 0.4992], ["Ga", 0.1667, 0.8333, 0.4992], ["Ga", 0.0, 0.0, 0.4992], ["Ga", 0.1667, 0.3333, 0.4992], ["Ga", 0.3333, 0.6667, 0.4992], ["Ga", 0.3333, 0.1667, 0.4992], ["Ga", 0.5, 0.5, 0.4992], ["Ga", 0.6667, 0.8333, 0.4992], ["Ga", 0.5, 0.0, 0.4992], ["Ga", 0.6667, 0.3333, 0.4992], ["Ga", 0.8333, 0.6667, 0.4992], ["Ga", 0.8333, 0.1667, 0.4992], ["N", 0.1667, 0.6667, 0.4853], ["N", 0.3333, 1.0, 0.4853], ["N", 0.1667, 0.1667, 0.4853], ["N", 0.3333, 0.5, 0.4853], ["N", 0.5, 0.8333, 0.4853], ["N", 0.5, 0.3333, 0.4853], ["N", 0.6667, 0.6667, 0.4853], ["N", 0.8333, 1.0, 0.4853], ["N", 0.6667, 0.1667, 0.4853], ["N", 0.8333, 0.5, 0.4853], ["N", 0.0, 0.8333, 0.4853], ["N", 1.0, 0.3333, 0.4853], ["Ga", 0.1667, 0.6667, 0.4425], ["Ga", 0.3333, 1.0, 0.4425], ["Ga", 0.1667, 0.1667, 0.4425], ["Ga", 0.3333, 0.5, 0.4425], ["Ga", 0.5, 0.8333, 0.4425], ["Ga", 0.5, 0.3333, 0.4425], ["Ga", 0.6667, 0.6667, 0.4425], ["Ga", 0.8333, 1.0, 0.4425], ["Ga", 0.6667, 0.1667, 0.4425], ["Ga", 0.8333, 0.5, 0.4425], ["Ga", 0.0, 0.8333, 0.4425], ["Ga", 1.0, 0.3333, 0.4425], ["N", 0.0, 0.5, 0.4286], ["N", 0.1667, 0.8333, 0.4286], ["N", 0.0, 0.0, 0.4286], ["N", 0.1667, 0.3333, 0.4286], ["N", 0.3333, 0.6667, 0.4286], ["N", 0.3333, 0.1667, 0.4286], ["N", 0.5, 0.5, 0.4286], ["N", 0.6667, 0.8333, 0.4286], ["N", 0.5, 0.0, 0.4286], ["N", 0.6667, 0.3333, 0.4286], ["N", 0.8333, 0.6667, 0.4286], ["N", 0.8333, 0.1667, 0.4286], ["Ga", 0.0, 0.5, 0.3858], ["Ga", 0.1667, 0.8333, 0.3858], ["Ga", 0.0, 0.0, 0.3858], ["Ga", 0.1667, 0.3333, 0.3858], ["Ga", 0.3333, 0.6667, 0.3858], ["Ga", 0.3333, 0.1667, 0.3858], ["Ga", 0.5, 0.5, 0.3858], ["Ga", 0.6667, 0.8333, 0.3858], ["Ga", 0.5, 0.0, 0.3858], ["Ga", 0.6667, 0.3333, 0.3858], ["Ga", 0.8333, 0.6667, 0.3858], ["Ga", 0.8333, 0.1667, 0.3858], ["N", 0.1667, 0.6667, 0.3718], ["N", 0.3333, 1.0, 0.3718], ["N", 0.1667, 0.1667, 0.3718], ["N", 0.3333, 0.5, 0.3718], ["N", 0.5, 0.8333, 0.3718], ["N", 0.5, 0.3333, 0.3718], ["N", 0.6667, 0.6667, 0.3718], ["N", 0.8333, 1.0, 0.3718], ["N", 0.6667, 0.1667, 0.3718], ["N", 0.8333, 0.5, 0.3718], ["N", 0.0, 0.8333, 0.3718], ["N", 1.0, 0.3333, 0.3718], ["H", 0.3333, 1.0, 0.3496], ["H", 0.1667, 0.1667, 0.3496], ["H", 0.3333, 0.5, 0.3496], ["H", 0.5, 0.8333, 0.3496], ["H", 0.6667, 0.6667, 0.3496], ["H", 0.6667, 0.1667, 0.3496], ["H", 0.8333, 0.5, 0.3496], ["H", 0.0, 0.8333, 0.3496], ["H", 1.0, 0.3333, 0.3496], ["Ga", 0.9983, 0.5014, 0.9995], ["Ga", 0.1646, 0.8324, 0.9984], ["Ga", 0.0006, 0.0019, 0.0003], ["Ga", 0.1675, 0.335, 0.0008], ["Ga", 0.3351, 0.6686, 0.9987], ["Ga", 0.3318, 0.1671, 0.0014], ["Ga", 0.5034, 0.5036, 0.0007], ["Ga", 0.6655, 0.8332, 0.0008], ["Ga", 0.4971, 0.9997, 0.0004], ["Ga", 0.6694, 0.3366, 0.9998], ["Ga", 0.8342, 0.6667, 0.9989], ["Ga", 0.8337, 0.1687, 0.0002], ["N", 0.1674, 0.6677, 0.013], ["N", 0.3301, 0.9987, 0.0138], ["N", 0.1668, 0.1687, 0.0148], ["N", 0.3352, 0.5023, 0.0139], ["N", 0.4982, 0.8341, 0.0143], ["N", 0.5011, 0.3345, 0.0139], ["N", 0.6696, 0.6688, 0.0141], ["N", 0.8334, 0.0015, 0.0138], ["N", 0.6664, 0.1678, 0.0137], ["N", 0.8339, 0.5008, 0.0145], ["N", 0.9997, 0.8342, 0.0134], ["N", 0.0001, 0.3353, 0.0137], ["Ga", 0.167, 0.667, 0.0559], ["Ga", 0.3325, 0.9992, 0.0565], ["Ga", 0.1666, 0.167, 0.057], ["Ga", 0.3337, 0.5007, 0.0565], ["Ga", 0.4993, 0.8331, 0.0566], ["Ga", 0.5005, 0.3337, 0.0566], ["Ga", 0.6677, 0.6671, 0.0566], ["Ga", 0.8335, 0.0003, 0.0565], ["Ga", 0.6667, 0.167, 0.0564], ["Ga", 0.8336, 0.5002, 0.0566], ["Ga", 0.9999, 0.8331, 0.0561], ["Ga", 1.0, 0.3339, 0.0565], ["N", 0.0, 0.5, 0.0707], ["N", 0.1667, 0.8333, 0.0707], ["N", 0.0, 0.0, 0.0707], ["N", 0.1667, 0.3333, 0.0707], ["N", 0.3333, 0.6667, 0.0707], ["N", 0.3333, 0.1667, 0.0707], ["N", 0.5, 0.5, 0.0707], ["N", 0.6667, 0.8333, 0.0707], ["N", 0.5, 0.0, 0.0707], ["N", 0.6667, 0.3333, 0.0707], ["N", 0.8333, 0.6667, 0.0707], ["N", 0.8333, 0.1667, 0.0707], ["Ga", 0.0, 0.5, 0.1134], ["Ga", 0.1667, 0.8333, 0.1134], ["Ga", 0.0, 0.0, 0.1134], ["Ga", 0.1667, 0.3333, 0.1134], ["Ga", 0.3333, 0.6667, 0.1134], ["Ga", 0.3333, 0.1667, 0.1134], ["Ga", 0.5, 0.5, 0.1134], ["Ga", 0.6667, 0.8333, 0.1134], ["Ga", 0.5, 0.0, 0.1134], ["Ga", 0.6667, 0.3333, 0.1134], ["Ga", 0.8333, 0.6667, 0.1134], ["Ga", 0.8333, 0.1667, 0.1134], ["N", 0.1667, 0.6667, 0.1274], ["N", 0.3333, 1.0, 0.1274], ["N", 0.1667, 0.1667, 0.1274], ["N", 0.3333, 0.5, 0.1274], ["N", 0.5, 0.8333, 0.1274], ["N", 0.5, 0.3333, 0.1274], ["N", 0.6667, 0.6667, 0.1274], ["N", 0.8333, 1.0, 0.1274], ["N", 0.6667, 0.1667, 0.1274], ["N", 0.8333, 0.5, 0.1274], ["N", 0.0, 0.8333, 0.1274], ["N", 1.0, 0.3333, 0.1274], ["Ga", 0.1667, 0.6667, 0.1701], ["Ga", 0.3333, 1.0, 0.1701], ["Ga", 0.1667, 0.1667, 0.1701], ["Ga", 0.3333, 0.5, 0.1701], ["Ga", 0.5, 0.8333, 0.1701], ["Ga", 0.5, 0.3333, 0.1701], ["Ga", 0.6667, 0.6667, 0.1701], ["Ga", 0.8333, 1.0, 0.1701], ["Ga", 0.6667, 0.1667, 0.1701], ["Ga", 0.8333, 0.5, 0.1701], ["Ga", 0.0, 0.8333, 0.1701], ["Ga", 1.0, 0.3333, 0.1701], ["N", 0.0, 0.5, 0.1841], ["N", 0.1667, 0.8333, 0.1841], ["N", 0.0, 0.0, 0.1841], ["N", 0.1667, 0.3333, 0.1841], ["N", 0.3333, 0.6667, 0.1841], ["N", 0.3333, 0.1667, 0.1841], ["N", 0.5, 0.5, 0.1841], ["N", 0.6667, 0.8333, 0.1841], ["N", 0.5, 0.0, 0.1841], ["N", 0.6667, 0.3333, 0.1841], ["N", 0.8333, 0.6667, 0.1841], ["N", 0.8333, 0.1667, 0.1841], ["Ga", 0.0, 0.5, 0.2268], ["Ga", 0.1667, 0.8333, 0.2268], ["Ga", 0.0, 0.0, 0.2268], ["Ga", 0.1667, 0.3333, 0.2268], ["Ga", 0.3333, 0.6667, 0.2268], ["Ga", 0.3333, 0.1667, 0.2268], ["Ga", 0.5, 0.5, 0.2268], ["Ga", 0.6667, 0.8333, 0.2268], ["Ga", 0.5, 0.0, 0.2268], ["Ga", 0.6667, 0.3333, 0.2268], ["Ga", 0.8333, 0.6667, 0.2268], ["Ga", 0.8333, 0.1667, 0.2268], ["N", 0.1667, 0.6667, 0.2408], ["N", 0.3333, 1.0, 0.2408], ["N", 0.1667, 0.1667, 0.2408], ["N", 0.3333, 0.5, 0.2408], ["N", 0.5, 0.8333, 0.2408], ["N", 0.5, 0.3333, 0.2408], ["N", 0.6667, 0.6667, 0.2408], ["N", 0.8333, 1.0, 0.2408], ["N", 0.6667, 0.1667, 0.2408], ["N", 0.8333, 0.5, 0.2408], ["N", 0.0, 0.8333, 0.2408], ["N", 1.0, 0.3333, 0.2408], ["H", 0.3333, 1.0, 0.2631], ["H", 0.1667, 0.1667, 0.2631], ["H", 0.3333, 0.5, 0.2631], ["H", 0.5, 0.8333, 0.2631], ["H", 0.6667, 0.6667, 0.2631], ["H", 0.6667, 0.1667, 0.2631], ["H", 0.8333, 0.5, 0.2631], ["H", 0.0, 0.8333, 0.2631], ["H", 1.0, 0.3333, 0.2631], ["O", 0.8201, 0.1608, 0.6533], ["Sc", 0.9964, 0.9272, 0.8447], ["O", 0.906, 0.4777, 0.7682], ["Sc", 0.1516, 0.6662, 0.678], ["O", 0.8323, 0.8383, 0.869], ["O", 0.33, 0.037, 0.9094], ["Sc", 0.0035, 0.1573, 0.7504], ["Sc", 0.8352, 0.3428, 0.9294], ["O", 0.5273, 0.1792, 0.6969], ["Sc", 0.9959, 0.3266, 0.6738], ["Sc", 0.0184, 0.6937, 0.7852], ["O", 0.6454, 0.8327, 0.9611], ["Al", 0.8294, 0.8119, 0.9075], ["Al", 0.8287, 0.8188, 0.779], ["O", 0.9965, 0.505, 0.9587], ["O", 0.5193, 0.1563, 0.8506], ["O", 0.6509, 0.9252, 0.8504], ["Al", 0.6814, 0.5107, 0.9351], ["Sc", 0.2223, 0.3497, 0.8809], ["Sc", 0.3202, 0.3358, 0.8035], ["O", 0.1676, 0.9969, 0.7023], ["O", 0.6827, 0.8325, 0.7924], ["O", 0.6142, 0.3361, 0.7438], ["Al", 0.987, 0.6661, 0.9351], ["O", 0.0935, 0.762, 0.7465], ["Sc", 0.2069, 0.0307, 0.7956], ["O", 0.0106, 0.3359, 0.9148], ["O", 0.2005, 0.9842, 0.8415], ["O", 0.5018, 0.5199, 0.6506], ["Sc", 0.5106, 0.6772, 0.9335], ["O", 0.9952, 0.4953, 0.6524], ["Sc", 0.3217, 0.4875, 0.736], ["O", 0.9736, 0.8537, 0.8043], ["Al", 0.1208, 0.4801, 0.8235], ["O", 0.3659, 0.3503, 0.7062], ["O", 0.8254, 0.8219, 0.6983], ["O", 0.1534, 0.4917, 0.6995], ["O", 0.3428, 0.6673, 0.7554], ["O", 0.9551, 0.3236, 0.8135], ["O", 0.1916, 0.8342, 0.6527], ["O", 0.1686, 0.3296, 0.6533], ["O", 0.4304, 0.4813, 0.7714], ["O", 0.329, 0.1678, 0.9605], ["O", 0.6721, 0.3433, 0.959], ["O", 0.5149, 0.8522, 0.9117], ["Sc", 0.6382, 0.148, 0.7321], ["Sc", 0.4431, 0.6583, 0.7898], ["Al", 0.5564, 0.1956, 0.8131], ["O", 0.7972, 0.6443, 0.7724], ["Sc", 0.5798, 0.0377, 0.8749], ["O", 0.1699, 0.3372, 0.9601], ["Sc", 0.3448, 0.1379, 0.8685], ["O", 0.839, 0.2162, 0.7554], ["Al", 0.7305, 0.4628, 0.7682], ["O", 0.843, 0.3379, 0.6996], ["O", 0.3149, 0.2905, 0.851], ["O", 0.8008, 0.1603, 0.8702], ["O", 0.6987, 0.3526, 0.7998], ["O", 0.3298, 0.4933, 0.9117], ["O", 0.5092, 0.0118, 0.653], ["O", 0.3647, 0.8813, 0.87], ["Al", 0.8238, 0.4915, 0.6755], ["Sc", 0.9939, 0.8239, 0.7169], ["O", 0.9704, 0.0944, 0.8483], ["O", 0.2353, 0.8703, 0.7904], ["Sc", 0.1522, 0.9932, 0.9359], ["O", 0.1469, 0.8284, 0.9578], ["O", 0.1539, 0.1771, 0.7843], ["O", 0.1406, 0.6657, 0.9148], ["O", 0.6623, 0.8341, 0.6549], ["Al", 0.9438, 0.2424, 0.8481], ["O", 0.8107, 0.6242, 0.6516], ["Sc", 0.987, 0.4286, 0.7329], ["O", 0.1214, 0.3682, 0.7495], ["Sc", 0.658, 0.9971, 0.9395], ["O", 0.9962, 0.0283, 0.6535], ["O", 0.1782, 0.1888, 0.9095], ["O", 0.4837, 0.0081, 0.7523], ["Sc", 0.5021, 0.1785, 0.9368], ["O", 0.4012, 0.1912, 0.8012], ["O", 0.5144, 0.5095, 0.96], ["Al", 0.8158, 0.2843, 0.7896], ["O", 0.3336, 0.6689, 0.6536], ["O", 0.829, 0.983, 0.9108], ["O", 0.6627, 0.029, 0.6981], ["O", 0.0979, 0.3964, 0.8579], ["O", 0.5145, 0.3516, 0.9173], ["Sc", 0.3492, 0.345, 0.9385], ["O", 0.3262, 0.8298, 0.7018], ["Sc", 0.4962, 0.8283, 0.6817], ["Sc", 0.3129, 0.8326, 0.7487], ["Sc", 0.1639, 0.5124, 0.9353], ["O", 0.6753, 0.6597, 0.9167], ["O", 0.8348, 0.6434, 0.9595], ["O", 0.3375, 0.6583, 0.9582], ["Sc", 0.6718, 0.6523, 0.6774], ["O", 0.6655, 0.1129, 0.8049], ["O", 0.9719, 0.6291, 0.6981], ["O", 0.9999, 0.1648, 0.7036], ["Sc", 0.1652, 0.1542, 0.6794], ["O", 0.4788, 0.6496, 0.7006], ["O", 0.2827, 0.502, 0.8133], ["O", 0.4424, 0.8223, 0.8106], ["O", 0.991, 0.8221, 0.9146], ["O", 0.9332, 0.9404, 0.752], ["O", 0.8346, 0.1693, 0.9589], ["Sc", 0.0009, 0.1707, 0.9355], ["O", 0.8332, 0.5123, 0.916], ["O", 0.6744, 0.4877, 0.6958], ["O", 0.7036, 0.3278, 0.6526], ["O", 0.499, 0.011, 0.9601], ["O", 0.1098, 0.6317, 0.8198], ["O", 0.6471, 0.1535, 0.9135], ["Al", 0.6627, 0.1639, 0.6709], ["Sc", 0.3435, 0.5012, 0.6725], ["Sc", 0.8319, 0.9911, 0.6803], ["O", 0.3094, 0.1452, 0.6532], ["Al", 0.8088, 0.9939, 0.871], ["O", 0.0198, 0.0267, 0.9603], ["Sc", 0.3215, 0.8398, 0.9138], ["Al", 0.6249, 0.935, 0.8129], ["Sc", 0.3305, 0.0015, 0.6779], ["Sc", 0.2805, 0.8218, 0.8309], ["Al", 0.5291, 0.3384, 0.71]]}, "definitions": "The barrier for holes is the channel's valence edge less the insulator's, and that for electrons is the insulator's conduction edge less the channel's. By our own rule, the glass's valence edge passes over one filled level for every 20 anions, which in oxides usually puts it 0.2 to 0.7 eV under the highest, and with nitrogen can put it further. Its conduction edge passes over up to as many empty levels that are spread over fewer than ten atoms.", "run_times": ["r²SCAN and HSE06 on the channel's crystal (4 atoms): 11 s on 16 vCPUs (Intel Xeon).", "melt, quench and vibrations of the glass with PET-MAD, 6 runs (110 atoms): 3,512 to 3,776 s each on 4 vCPUs (AMD EPYC).", "r²SCAN relaxation of the glass in the DFT code, 6 runs (110 atoms): 151 to 468 s each on 16 vCPUs (AMD EPYC).", "levels of the glass in the DFT code, once with HSE06 and twice with dielectric-dependent PBE0, 6 runs (110 atoms): 297 to 659 s each on 16 vCPUs (AMD EPYC, Intel Xeon).", "melt and quench of the insulator on the channel with PET-MAD, 10 runs (292 atoms): 882 to 1,529 s each on 16 vCPUs (AMD EPYC, Intel Xeon).", "r²SCAN relaxation of the stack in the DFT code, 10 runs (382 atoms): 391 to 1,156 s each on 16 vCPUs (Intel Xeon)."]}